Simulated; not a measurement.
{"material": "amorphous Ti₀.₇Al₀.₃O₁.₈₅ on Si", "family": "amorphous insulators on silicon, germanium and other cubic channels", "design": {"channel": "Si", "host": "Ti", "guest": "Al", "share": 0.3, "nitrogen": 0}, "what": "band alignment of amorphous Ti₀.₇Al₀.₃O₁.₈₅ and Si(001), as the mean of 10 stacks", "method": "A stack is periodic, with two abrupt interfaces on Si(001), and has no native oxide, interlayer or hydrogen. No fixed charge is added. The insulator has just enough extra anions to take the electrons of the faces' cut bonds. The insulator was melted and quenched between the faces by the learned potential PET-MAD, with every mass set to 25 u, under restraints that keep the channel whole, its back bonds free of anions, the anions apart and the film unpolarised. Then r²SCAN relaxed it for up to about eight steps at one k-point, with the channel's inner planes held, and lined up the two sides by the potentials at their atoms. The insulator's edges are medians over 6 cells of the glass alone, which PET-MAD quenched and r²SCAN relaxed. They are from PBE0 with 1/ε∞ of exact exchange, in one snapshot of PET-MAD's zero-point and 300 K vibrations. The channel's edges are HSE06's at r²SCAN's lattice, with the valence edge raised as spin–orbit coupling raises r²SCAN's. The code is our DFT code, but for the channel's lattice and spin–orbit shift and the glass's ε∞, which are VASP's. VASP is version 6.6.1, in our patched build r9 for the channel, and our patched build r10 for the permittivity. Stacks and cells of the glass are tested by their structures, with limits of our own, and those that fail are left out of the means. A stack fails if no chain of bonds leads through its insulator, if it holds a molecule of N₂, or if it partly crystallised. A cell of the glass fails for either of the last two reasons, and also counts as partly crystallised if neighbouring cations' bond-order vectors q₆ overlap by over 0.5 on average. One with a bond between two anions is also run in r²SCAN on 2×2×2 k-points, and fails unless it has a gap of at least 0.5 eV there. Any that fail several tests are counted under only one. The method's own check against measurements was made without these tests. In 5 of the 6 cells of the glass that count, the conduction edge passes over a different number of empty levels in the snapshot than at rest, so its shift with the vibrations is partly a change of level. PET-MAD gives forces in two ways, as the gradient of its energy and by a quicker direct prediction, which needn't agree with it. The glass alone was quenched with the gradient. The stacks, and the glasses in the method's own check against measurements, were quenched with the direct forces. On average, the middles of the stacks' films are 99% as dense as the glass. The optical permittivity is from r²SCAN in VASP.", "check_against_measurements": {"summary": "This method failed its check, against internal photoemission from one group on 12 channels and photoemission from seven groups on silicon. Between channels, a change in the insulator's conduction edge over the channel's valence edge was 0.68 eV off (root mean square), where 0.5 was allowed and predicting no change gives 0.70. A change of insulator was 0.69 eV off for electrons, against 0.64, and 0.87 for holes, against 0.92. Without silica, both were about twice as far off as predicting no change. Against internal photoemission, the conduction edges of insulators other than silica lay 0.5 eV too low on silicon, on average, and 0.5 eV too high on germanium. Barriers for holes were 0.7 eV too high on average, and Al₂O₃'s and HfO₂'s on silicon 0.9 to 2.3 eV too high. Nine of the alloy channels weren't compared, SiGe among them. The channel's gap, which the barrier for electrons subtracts, is unchecked, as are the density, the permittivity and the bonds.", "properties": {}}, "caveats": ["The potential feels no long-range field, and it sets where the ions near the interface end up, and so the interface's dipole. Melting eight pairs again in r²SCAN moved their mean barriers by up to 0.7 eV, and the standard errors leave that out.", "A stack has a gap if r²SCAN gives it over 0.3 eV at its one k-point. The others are averaged in, and the mean is unsound if they are the majority.", "By our own rule, a cell is partly crystallised if its cations' strongest Bragg peak is over half a perfect crystal's. Glassy ones have 0.15 to 0.4 of it, and some lie between.", "The hybrid's gaps of these glasses can miss those of real films by about 2 eV either way. Silica's is 9.9 eV against a measured 8.9 (Afanas'ev and Stesmans, 2000)."], "against_photoemission": "This very pair wasn't compared. In the check's TiO₂ on Si, the barrier for holes is 1.13 eV above one group's measured value. This design may miss by another amount.", "percent_of_stacks_with_a_gap": 20.0, "channel_gap_ev": 1.117, "values": {"electron_barrier_ev": null, "hole_barrier_ev": null, "insulator_gap_ev": 5.318, "density_g_cm3": 3.023, "optical_permittivity": 3.773}, "standard_errors_of_sampling": {"electron_barrier_ev": 0.101, "hole_barrier_ev": 0.113, "insulator_gap_ev": 0.141, "density_g_cm3": 0.06, "optical_permittivity": 0.064}, "standard_deviation_between_stacks_ev": 0.189, "with_the_glass_edges_from": {"r2scan": {"electron_barrier_ev": null, "hole_barrier_ev": null}, "hse06": {"electron_barrier_ev": null, "hole_barrier_ev": null}, "dielectric_dependent_pbe0_at_rest": {"electron_barrier_ev": null, "hole_barrier_ev": null}}, "tests_of_the_structures": {"stacks": {"calculated": 10, "passed": 10}, "cells_of_the_glass": {"calculated": 6, "passed": 6}}, "definitions": "The barrier for holes is the channel's valence edge less the insulator's, and that for electrons is the insulator's conduction edge less the channel's. By our own rule, the glass's valence edge passes over one filled level for every 20 anions, which in oxides usually puts it 0.2 to 0.7 eV under the highest, and with nitrogen can put it further. Its conduction edge passes over up to as many empty levels that are spread over fewer than ten atoms.", "notes_on_the_results": {"why_null": "Most of this design's stacks have no gap, so charge can cross their interfaces and pin the line-up. The mean barriers are left null, as are those of each stack with no gap."}, "run_times": ["r²SCAN and HSE06 on the channel's crystal in our DFT code (8 atoms): 26 s on 16 vCPUs (Intel Xeon).", "melt and quench of the insulator on the channel with PET-MAD, 10 runs (218 atoms): 627 to 1,210 s each on 16 vCPUs (AMD EPYC, Intel Xeon).", "r²SCAN relaxation of the stack in our DFT code, 10 runs (218 atoms): 109 to 394 s each on 16 vCPUs (AMD EPYC, Intel Xeon).", "melt, quench and vibrations of the glass with PET-MAD, on its energy's gradient, 6 runs (114 atoms): 4,438 to 4,756 s each on 4 vCPUs (AMD EPYC).", "r²SCAN relaxation of the glass in our DFT code, 6 runs (114 atoms): 216 to 550 s each on 16 vCPUs (AMD EPYC, Intel Xeon).", "levels of the glass in our DFT code, once with HSE06 and twice with dielectric-dependent PBE0, 6 runs (114 atoms): 362 to 529 s each on 16 vCPUs (AMD EPYC, Intel Xeon)."]}